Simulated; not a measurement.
{"formula": "Ti5CuSb2", "space_group": "I4/mcm", "property": "Mössbauer parameters", "of": {"nucleus": "121Sb"}, "method": {"name": "r²SCAN", "program": "dft", "known_error": "In our tests its isomer shifts missed 16 measured ones by 0.5 mm/s on average, and its quadrupole couplings missed 83 measured ones of various elements, three of them Sb's, by 10% in the median."}, "notes": ["The parameters are for atoms at rest. Velocities are for the γ ray of 37.13 keV. The coupling is eQVzz, for the ground level's tabulated quadrupole moment Q of −543 mb (Stone, IAEA, INDC(NDS)-0833, 2021).", "The hyperfine field rests on the calculated magnetic order, leaves out its orbital and dipolar parts, and isn't given as a value. At Sb in Pd₂MnSb it was 15% too large (Phys. Rev. C 13, OSTI 7362589).", "The isomer shift is against InSb, from the density at the nucleus by a straight line that is fitted to the measured shifts of 16 sites. In our tests that line put InSb itself at +0.47 mm/s, and not at zero. How well it ranks similar crystals hasn't been tested.", "Spin–orbit coupling is left out, which can move the gradients at and beside Sb. In our tests it moved some heavy elements' by next to nothing, and Bi's in Bi₂Se₃ by over half.", "The gradients are those of the magnetic state, whose order, uneven filling of the orbitals or slight distortion can give a site a gradient or an asymmetry that the structure's symmetry forbids.", "Where the asymmetry is near 1, the signs and Vzz's axis say little."], "caution": "The crystal's structure or ground state is in some doubt; see the notes after the results.", "structure": {"cell": {"a": 10.418, "c": 5.123}, "sites": [["Ti", "4b", 0, 0.5, 0.25], ["Ti", "16k", 0.0735, 0.2135, 0], ["Cu", "4a", 0, 0, 0.25], ["Sb", "8h", 0.1641, 0.6641, 0]], "relaxed_in": "r²SCAN", "starting_structure": "a calculated one from the Materials Project"}, "values": {"sites": {"Sb": {"isomer_shift_mm_per_s": 2.25, "quadrupole_coupling_mm_per_s": -5.26, "Vzz_1e21_V_per_m2": 12.0, "asymmetry": 0.81, "Vzz_axis": "along c", "contact_hyperfine_field_T": null}}}, "ground_state": {"method": "r²SCAN", "program": "dft", "energy_above_hull_meV_per_atom": 17, "magnetic_order": "antiferromagnetic"}, "notes_on_the_results": {"notes": ["At Sb the calculation gives a contact hyperfine field of size 0.7 T.", "By Löwdin's projections, Sb's valence shell holds 1.52 s and 3.91 p electrons, of which the p orbital along the axis of Vzz holds 1.28 electrons, and the two across it 1.32 each on average. These counts move charge from anions to cations, so they compare only between sites with like neighbours, and to about 0.03 electron. In our tests an imbalance of under 0.2 electron followed the gradient poorly. In a few test crystals an s electron was worth about −19 mm/s of shift, and a p electron +1.", "The remaining notes are on the crystal's structure and ground state.", "DFT often gives a metal weak moments that the real one lacks, so this one's may not be real."]}, "run_times": {"this_property": ["r²SCAN single point with electric field gradients, 2 runs (32 atoms, spin-polarised): 54 s (90 k-points) and 95 s (180 k-points) on 16 vCPUs (AMD EPYC).", "r²SCAN single point (32 atoms, 160 k-points, spin-polarised): 93 s on 16 vCPUs (AMD EPYC).", "Together these used 65 vCPU-minutes."]}}